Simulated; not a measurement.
{"formula": "AgRuTeO6", "space_group": "P-31c", "property": "effective masses", "method": {"name": "r²SCAN without spin–orbit coupling or phonons, as the bare bands' conductivity masses, averaged over each edge's carriers at 300 K", "program": "The DFT code and BoltzTraP2 26.3.1", "known_error": "We have no test on magnets, whose masses depend strongly on the functional."}, "notes": ["A carrier's mass is the harmonic mean over directions.", "The distance to the next band is the least at one k-point, among the states within 0.1 eV of the edge.", "The masses are averaged over magnetic domains.", "Spin–orbit coupling on its heavy atoms can change the masses markedly.", "The moments are held in their order, which a real crystal may have lost at 300 K. Another order, even of nearly the same energy, can halve or double a heavy mass.", "The remaining notes are on the crystal's structure and ground state.", "The magnetic orders were compared without spin–orbit coupling, which is strong on Ru, and can change which is lowest.", "r²SCAN can choose the wrong magnetic order, or give one to a crystal that really has none."], "caution": "Some of these results are doubtful; see the notes after them.", "values": {"electron_mass_mₑ": 2.0, "electron_masses_by_direction_mₑ": {"in the ab plane": 1.5, "along c": 6.9}, "electron_density_of_states_mass_mₑ": 3.9, "effective_density_of_conduction_states_at_300_K_per_cm3": 1.9e+20, "distance_to_the_next_conduction_band_of_its_spin_eV": 0.0, "hole_mass_mₑ": 2.2, "hole_masses_by_direction_mₑ": {"in the ab plane": 3.2, "along c": 1.4}, "hole_density_of_states_mass_mₑ": 2.7, "effective_density_of_valence_states_at_300_K_per_cm3": 1.1e+20, "distance_to_the_next_valence_band_of_its_spin_eV": 0.01}, "structure": {"cell": {"a": 5.192, "c": 10.003}, "sites": [["Ag", "2b", 0, 0, 0], ["Ru", "2c", "1/3", "2/3", 0.25], ["Te", "2d", "2/3", "1/3", 0.25], ["O", "12i", -0.0016, 0.372, 0.1432]], "relaxed_in": "r²SCAN", "starting_structure": "a calculated one from the Alexandria database"}, "ground_state": {"method": "r²SCAN", "program": "dft", "energy_above_hull_meV_per_atom": 0, "magnetic_order": "antiferromagnetic"}, "notes_on_the_results": {"notes": ["The gap of these bands, 0.23 eV, is well under HSE06's, 1.04, but HSE06 can overstate the gaps of such compounds, so either may be the nearer.", "The real crystal may be a metal, without these band edges.", "The magnetic cell is twice as large as the crystal's primitive cell. That folds the bands, so the next band can be the same one, brought from another wavevector.", "The remaining notes are on the crystal's structure and ground state.", "A non-collinear magnetic order, of which none was calculated, is likely to be lower.", "In its magnetic order, a distortion shifts atoms by up to 0.02 Å, which is averaged out in the structure that is given.", "The ground state's band edges weren't searched for again with spin–orbit coupling, so its gap with that may be too wide.", "Without a U, the gap in r²SCAN of a compound with moments on an open d shell can be several times too narrow."]}, "run_times": {"this_property": ["r²SCAN single point with band energies, 8 runs (36 atoms, 90 k-points, spin-polarised): from 25 s (bands at 1 k-point) to 3.6 min (bands at 160 k-points) on 16 vCPUs, summing to 13 min.", "BoltzTraP2, band interpolation and Boltzmann transport (36 atoms, 20 bands, 513 irreducible k-points): 10 s on 4 vCPUs (AMD EPYC).", "Together these used 3.5 vCPU-hours."]}}